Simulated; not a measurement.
{"what": "the N 1s and Al 2p XPS lines at a defect", "defect": "a dangling bond on N, backed by two Al and one Ga", "place": "1.0 Å into the Al₀.₂₅Ga₀.₇₅N from interface 2, the N face, (000-1), of Al₀.₂₅Ga₀.₇₅N under Si₃N₄", "stack": "Si₃N₄ on the polar faces of Al₀.₂₅Ga₀.₇₅N", "series": ["XPS lines: the dangling bonds of one stack, in a stack of Si₃N₄ on the polar faces of Al₀.₂₅Ga₀.₇₅N", "XPS lines: the dangling bond left at site 162 in a stack of Si₃N₄ on the polar faces of Al₀.₂₅Ga₀.₇₅N, and in stacks of the same bonding, by the channel's share of Al"], "model": "The clean cell has 292 atoms and is 11.5 × 11.5 Å in the plane. It repeats 12 Å of Al₀.₂₅Ga₀.₇₅N and 11 Å of amorphous Si₃N₄, with no vacuum. In the plane the Al₀.₂₅Ga₀.₇₅N has r²SCAN's lattice constant of GaN (a = 3.184 Å). About a quarter of each plane's cations are Al, at random, but its band edges are an ordered alloy's. The film is one small network of about 3.0 g/cm³, which stands in for the glass. 10% of its atoms are H, which its band edges and permittivity leave out. Interface 1 has ten Ga–N and three Al–N bonds to the film. Interface 2 has seven N–Si bonds to the film, with three threefold N atoms left unbonded to it. Both faces' bonding was chosen by counting electrons, to fill every bond and to offset the crystal's polarisation. In r²SCAN the highest filled level, which lies mostly on N in the film, is 0.5 eV over the channel's valence edge. The cell has one twofold N atom, five fourfold N atoms and one fivefold Si atom. The cell has the bonds of a model of Si₃N₄ on the polar faces of GaN. That is one of 48 networks that were annealed by switching bonds under a model of springs, with 21 H atoms on chosen sorts of site. The learned potential PET-MAD relaxed the lowest, and r²SCAN chose among eight for a low energy, a clean gap, a small field in the channel and a usual density. The cell was aged until 47 anneals and pushes with PET-MAD proposed nothing that r²SCAN put 0.01 eV lower. r²SCAN then relaxed its atoms and its period. A real interface has many local structures, and this is only one.", "method": "XPS binding energies by ΔSCF in VASP 6.6.1, with plane waves to 420 eV and PAW potentials, in the screened hybrid HSE06, the meta-GGA r²SCAN and the GGA PBEsol, each self-consistent. A binding energy is the total energy with one core electron taken from one atom, less the ground state's, with the atoms held. The valence electrons relax about the hole. The hole is spherical and has no spin, and the other core electrons are frozen, so there are no multiplets, spin–orbit splittings, satellites or widths. The structures were relaxed beforehand in our DFT code's HSE06. The runs have the one k-point (¼, ¼, ¼). The electron leaves the cell, and the hole's periodic images are removed by this study's own solution of Komsa and Pasquarello's model, with the layers' calculated optical permittivities. That leaves a lone hole at its nearest interface, with the thick layer on each side going on for ever, and with any layer of under 8.5 Å between them as it is. No layer has free carriers. The defect has the lowest form that a search found near its site, from starts that were built by rule or proposed by learned potentials. It's named as it was built, and its bonds show what it became. Only a few of the added and near atoms have a hole. Most near ones were picked for a bond to an added atom or for the largest change of their potential in our DFT code, so they aren't typical. Each charge has the spin that a search for lower electronic states found in our DFT code, and keeps it with the hole. Of the charges that stayed at the defect, those given are up to three that HSE06 has lowest as the Fermi level crosses the gap of Al₀.₂₅Ga₀.₇₅N, with the one at its top, and the neutral one of a bare O vacancy. None under −4 was tried, and those over +4 only for some impurities and added protons. The defect's own images are removed by that model too, with static permittivities, and its cell is lined up with the clean stack at the far atoms. The PAW files are Al_GW, Ga_d, H, N and Si_GW. VASP's warning from BRMIX comes once, as a charged cell's run starts from neutral atoms' densities, and is harmless there. Where mixing didn't settle, a run went on by direct minimisation, and any error from FEXCP is that first try's.", "known_errors": "Against measurements, this study's HSE06 values (r²SCAN's at metals) were off on average by 0.32 eV (28.4%) in 55 shifts of atoms at interfaces or defects (with the right sign in 50 of the 51 of 0.3 eV or more), 0.33 eV (12.1%) in 16 shifts between layers (with the right sign in 16 of the 16 of 0.3 eV or more) and 0.42 eV (42% of a typical shift of 1 eV) in 38 lines counted from another element's or from a metal's Fermi level. Our marks are 25% with nine right signs in ten for each of the first two groups, and 0.5 eV for the third. By those, the first misses. Without GeO₂'s values, whose miss led us to change Ge's PAW file, the first group was 0.29 eV (26.6%) off, and the first misses. 49 more measured values have no calculated one. A measured peak's assignment to a bonding is itself often inferred, and some were measured on another shell, as Ga's and Ge's 3d. As a test of the frozen core, HSE06's shifts between gas molecules were set against all-electron ΔSCF in PySCF: N 1s was, on average over 5 shifts, 0.07 eV (2%) off; Al 2p was, on average over 2 shifts, 0.15 eV (12%) off. In r²SCAN, a cell of twice the area moved six shifts in three clean stacks by up to 0.04 eV (4% of a shift of 1 eV), and a 4 × 4 mesh of k-points by up to 0.01. A shift between two layers includes this model's interface dipole. Its error can only be judged from the band offsets, which have the functional's own error too. In our DFT code's HSE06 its barrier for holes from Al₀.₂₅Ga₀.₇₅N into amorphous Si₃N₄, at its (0001) face, is 0.83 eV (19% of the latter layer's calculated gap) under one laboratory's measurement. Over this study's defects the size checks average 0.02, 0.03 and 0.07 eV at charges 0, ±1 and ±2 (about 9, 3 and 6% of the initial-state changes), though far-reaching forms have none. At ±3 and ±4, where few have one, the correction for the defect's images averages 0.4 eV (25%). No higher charge has one, so those are the least sure. ", "notes": ["An unpaired electron splits the lines of the atoms that it lies on, and the values are of the mean.", "No value is given where it wasn't run, as r²SCAN's hole had drawn electrons into an empty level. That is so in HSE06 for N15 in charge 0.", "No value is given where the hole pulls an empty level under the filled ones, and draws electrons into it, which sudden photoemission need not do. That is so in r²SCAN and PBEsol for N15 in charge 0 and Al30 in charge 0.", "No value is given where a run didn't converge or gave no result. That is so in HSE06 for Al30 in charge 0."], "conventions": "A shift is positive where the binding energy is higher, and counts from a layer's mean line in the clean stack: N 1s and Al 2p from that of the Al₀.₂₅Ga₀.₇₅N. A mean line is that of the layer's regular inner atoms, with their mean initial state and the mean screening of up to three of them. A shift's initial-state part is that of the core's Kohn–Sham level in the ground state, and its final-state part is the rest, which comes from how the hole is screened. Each binding energy is calculated as a difference from the same line in a gas, and put on an absolute scale by the measured N 1s at 405.56 eV in NH₃ (as given in Huang, J. Chem. Theory Comput., 20, 7990, 2024) and Al 2p at 79.33 eV in Al(C₅H₇O₂)₃ (as given in Schaaf, Lawrence Berkeley Laboratory preprint LBL-4176, 1975, on an old scale that is probably about 0.2 eV low). A shift uses no measured value. The valence edge of Al₀.₂₅Ga₀.₇₅N is its bulk's, at the layer's middle in the clean stack, in each functional's own bands, and a crystal's includes spin–orbit coupling. Its distance from this cell's last filled level is our DFT code's, with r²SCAN's for PBEsol. A measurement from the Fermi level is higher by that level's height over the edge. An IAO charge is an atom's charge in our DFT code's intrinsic atomic orbitals, in HSE06, without the hole. Atoms keep their numbers in the clean stack. A depth counts from the plane that divides two layers, which an interface's own atoms can lie on either side of. Interface 1 is the metal face, (0001), of Al₀.₂₅Ga₀.₇₅N under Si₃N₄. Interface 2 is the N face, (000-1), of Al₀.₂₅Ga₀.₇₅N under Si₃N₄. Added atoms follow the last. A change is an atom's binding energy with the defect, less its own in the clean stack. Places in Å count from the defect's centre, with z across the layers. A size check is what a cell of twice the area, relaxed again, would add to a line's initial-state part, going by the potential at that atom in our DFT code's HSE06. The values don't include it.", "mean_lines_of_the_clean_stack": [{"line": "Al 2p", "layer": "Al₀.₂₅Ga₀.₇₅N", "inner_atoms": 12, "of_which_a_hole_counts_in_the_mean": 1, "shift_eV": "the zero", "Al 2p binding energy from the valence edge of Al₀.₂₅Ga₀.₇₅N, eV": {"HSE06": 71.43, "r²SCAN": 71.99, "PBEsol": 72.27}, "standard_deviation_of_their_initial_state_shifts_in_PBEsol_eV": 0.06, "slope_of_the_layer's_initial_state_shifts_along_z_in_PBEsol_eV_per_nm": -0.14, "part of the line that is screening by the other layers, in the continuum model, eV": 0.01}, {"line": "N 1s", "layer": "Al₀.₂₅Ga₀.₇₅N", "inner_atoms": 45, "of_which_a_hole_counts_in_the_mean": 1, "shift_eV": "the zero", "N 1s binding energy from the valence edge of Al₀.₂₅Ga₀.₇₅N, eV": {"HSE06": 395.01, "r²SCAN": 395.48, "PBEsol": 395.91}, "standard_deviation_of_their_initial_state_shifts_in_PBEsol_eV": 0.23, "slope_of_the_layer's_initial_state_shifts_along_z_in_PBEsol_eV_per_nm": -0.14, "part of the line that is screening by the other layers, in the continuum model, eV": 0.01}, {"line": "N 1s", "layer": "amorphous Si₃N₄", "inner_atoms": 38, "of_which_a_hole_counts_in_the_mean": 3, "shift_eV": {"HSE06": 0.16, "r²SCAN": 0.19, "PBEsol": 0.14}, "N 1s binding energy from the valence edge of Al₀.₂₅Ga₀.₇₅N, eV": {"HSE06": 395.16, "r²SCAN": 395.67, "PBEsol": 396.05}, "standard_deviation_of_their_initial_state_shifts_in_PBEsol_eV": 0.32, "slope_of_the_layer's_initial_state_shifts_along_z_in_PBEsol_eV_per_nm": 0.28, "part of the line that is screening by the other layers, in the continuum model, eV": -0.02}], "the_same_atoms_in_the_clean_stack": [{"atom": "N15", "place": "0.8 Å into the Al₀.₂₅Ga₀.₇₅N from interface 2", "bonds_angstrom": {"H162": 1.023, "Al30": 1.903, "Al22": 1.921, "Ga29": 1.939}, "iao_charge": -0.94, "N 1s shift, eV": {"HSE06": 1.01, "r²SCAN": 1.03, "PBEsol": 0.9}, "parts_of_PBEsol's_shift_eV": {"initial_state": 0.21, "final_state": 0.69}}, {"atom": "Al30", "place": "1.3 Å into the Al₀.₂₅Ga₀.₇₅N from interface 2", "bonds_angstrom": {"N14": 1.889, "N15": 1.903, "N45": 1.917, "N9": 1.966}, "iao_charge": 1.11, "Al 2p shift, eV": {"HSE06": 0.68, "r²SCAN": 0.65, "PBEsol": 0.62}, "parts_of_PBEsol's_shift_eV": {"initial_state": 0.57, "final_state": 0.05}}], "with_the_defect": [{"charge": "0", "net_spin_moment_mu_B": 1, "hirshfeld_spins_in_dft's_HSE06": {"N15": 0.72}, "Fermi levels at which our DFT code's HSE06 has it lowest of the charges that stayed at the defect, in eV over the valence edge of Al₀.₂₅Ga₀.₇₅N where that layer comes nearest, in a gap of 3.72 eV": [0.0, 1.44], "place": "1.0 Å into the Al₀.₂₅Ga₀.₇₅N from interface 2", "atoms_with_a_hole": [{"atom": "N15", "which": "0.0 Å from the defect's centre", "place": "1.0 Å into the Al₀.₂₅Ga₀.₇₅N from interface 2", "bonds_angstrom": {"Al30": 1.882, "Al22": 1.901, "Ga29": 1.916}, "bond_angles_degrees": [116, 116, 119], "iao_charge": -0.69, "size_check_eV": 0.0}, {"atom": "Al30", "which": "1.9 Å from the defect's centre", "place": "1.3 Å into the Al₀.₂₅Ga₀.₇₅N from interface 2", "bonds_angstrom": {"N15": 1.882, "N14": 1.884, "N45": 1.934, "N9": 1.955}, "iao_charge": 1.11, "size_check_eV": 0.0}], "near_atoms_angstrom": {"N15": [0.0, 0.0, 0.0], "Al30": [-1.33, 1.3, 0.28], "Al22": [1.78, 0.51, 0.42], "Ga29": [-0.43, -1.84, 0.3], "N45": [-1.34, 1.26, 2.21], "Ga60": [-0.02, -0.04, 2.89], "N37": [1.79, 0.4, 2.33], "N44": [-0.46, -1.85, 2.27], "N1": [2.12, 2.21, -0.06], "N9": [-0.81, 2.99, -0.55], "N6": [3.05, -0.78, -0.17], "N14": [-3.11, 0.74, -0.02], "N13": [-2.26, -2.31, -0.11], "N3": [0.96, -3.05, -0.49], "H174": [-2.32, -2.14, -1.11], "H164": [3.11, -0.79, -1.19], "N173": [-2.08, -0.74, -2.62]}, "PBEsol's initial-state changes of the near atoms' lines, with no hole, eV": {"N15 1s": -0.31, "Al30 2p": -0.31, "Al22 2p": -0.27, "Ga29 2p": -0.29, "N45 1s": -0.1, "Ga60 2p": -0.12, "N37 1s": -0.12, "N44 1s": -0.15, "N1 1s": 0.17, "N9 1s": -0.07, "N6 1s": -0.1, "N14 1s": -0.09, "N13 1s": -0.1, "N3 1s": -0.09, "N173 1s": 0.17}}, {"charge": "−1", "net_spin_moment_mu_B": 0, "Fermi levels at which our DFT code's HSE06 has it lowest of the charges that stayed at the defect, in eV over the valence edge of Al₀.₂₅Ga₀.₇₅N where that layer comes nearest, in a gap of 3.72 eV": [1.45, 3.72], "place": "0.9 Å into the Al₀.₂₅Ga₀.₇₅N from interface 2", "atoms_with_a_hole": [{"atom": "N15", "which": "0.0 Å from the defect's centre", "place": "0.9 Å into the Al₀.₂₅Ga₀.₇₅N from interface 2", "bonds_angstrom": {"Al30": 1.801, "Al22": 1.813, "Ga29": 1.84}, "bond_angles_degrees": [115, 115, 116], "iao_charge": -1.07, "N 1s shift, eV": {"HSE06": -1.96, "r²SCAN": -1.9, "PBEsol": -1.84}, "parts_of_PBEsol's_shift_eV": {"initial_state": -2.02, "final_state": 0.18}, "change_eV": {"HSE06": -2.97, "r²SCAN": -2.93, "PBEsol": -2.74}, "parts_of_PBEsol's_change_eV": {"initial_state": -2.24, "final_state": -0.5}, "size_check_eV": -0.01}, {"atom": "Al30", "which": "1.8 Å from the defect's centre", "place": "1.3 Å into the Al₀.₂₅Ga₀.₇₅N from interface 2", "bonds_angstrom": {"N15": 1.801, "N14": 1.913, "N45": 1.964, "N9": 2.0}, "iao_charge": 1.09, "Al 2p shift, eV": {"HSE06": -0.4, "r²SCAN": -0.4, "PBEsol": -0.37}, "parts_of_PBEsol's_shift_eV": {"initial_state": -0.39, "final_state": 0.02}, "change_eV": {"HSE06": -1.07, "r²SCAN": -1.04, "PBEsol": -0.99}, "parts_of_PBEsol's_change_eV": {"initial_state": -0.96, "final_state": -0.03}, "size_check_eV": -0.01}], "near_atoms_angstrom": {"N15": [0.0, 0.0, 0.0], "Al30": [-1.28, 1.22, 0.37], "Al22": [1.68, 0.49, 0.48], "Ga29": [-0.43, -1.75, 0.37], "Ga60": [-0.04, -0.05, 2.93], "N45": [-1.38, 1.26, 2.33], "N1": [2.1, 2.2, 0.05], "N37": [1.78, 0.39, 2.43], "N44": [-0.49, -1.87, 2.38], "N6": [3.02, -0.79, -0.07], "N9": [-0.83, 2.98, -0.45], "N14": [-3.1, 0.72, 0.09], "N3": [0.93, -3.07, -0.4], "N13": [-2.28, -2.32, 0.0], "H174": [-2.34, -2.14, -1.01], "H164": [3.07, -0.8, -1.09], "H161": [-3.23, 0.59, -0.9]}, "PBEsol's initial-state changes of the near atoms' lines, with no hole, eV": {"N15 1s": -2.24, "Al30 2p": -0.96, "Al22 2p": -0.95, "Ga29 2p": -0.93, "Ga60 2p": -0.52, "N45 1s": -0.55, "N1 1s": -0.48, "N37 1s": -0.58, "N44 1s": -0.61, "N6 1s": -0.45, "N9 1s": -0.41, "N14 1s": -0.4, "N3 1s": -0.46, "N13 1s": -0.48}}], "agreement_of_the_functionals_on_the_changes": {"margin": 0.1, "all methods": {"on_each_atom's_sign": {"agree": 2, "disagree": 0}, "on_each_pair's_order": {"agree": 1, "disagree": 0}}, "r²SCAN against HSE06": {"on_each_atom's_sign": {"agree": 2, "disagree": 0}, "on_each_pair's_order": {"agree": 1, "disagree": 0}, "mean_difference": 0.035, "mean_absolute_difference_as_percent_of_the_mean_size": 1.7, "mean_absolute_difference_in_changes_between_atoms_as_percent_of_their_mean_size": 0.5}, "PBEsol against HSE06": {"on_each_atom's_sign": {"agree": 2, "disagree": 0}, "on_each_pair's_order": {"agree": 1, "disagree": 0}, "mean_difference": 0.155, "mean_absolute_difference_as_percent_of_the_mean_size": 7.7, "mean_absolute_difference_in_changes_between_atoms_as_percent_of_their_mean_size": 7.9}}, "median minutes for one hole on 32 CPUs, with each functional starting from the last one's orbitals": {"PBEsol": 4.8, "r²SCAN": 5.7, "HSE06": 41.8}, "run_times": ["single points of the ground state in VASP, in PBEsol, then r²SCAN, then HSE06, 3 runs (291 to 292 atoms): 3,664 to 5,252 s each on 32 vCPUs (AMD EPYC).", "single points with a core hole in VASP, in PBEsol, then r²SCAN, then HSE06, 10 runs (291 to 292 atoms): 2,336 to 13,989 s each on 32 vCPUs (AMD EPYC, Intel Xeon).", "single points with a core hole in VASP, in PBEsol, then r²SCAN (291 atoms): 2,191 s on 32 vCPUs (AMD EPYC)."]}